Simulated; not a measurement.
{"material": "amorphous SiO₂/largely crystalline HfO₂ with an oxide layer of 50% Ce and 50% Po", "family": "dipole layers between amorphous silica and largely crystalline hafnia", "design": {"dopant": "Ce", "codopant": "Po", "share": 50}, "added_cations_1e14_per_cm2": {"Ce": 3.63, "Po": 3.63}, "method": "Learned potentials made this structure. NEP89 quenched the two films, and PET-MAD relaxed them, and then, with every mass set to 25 u, melted the middle of the stack at 5000 K, held it at 3200 K for 4.5 ps, cooled it to 1400 K in 9 ps and then to 100 K, and relaxed it. r²SCAN at 500 eV (PAW, Γ point, dipole correction) then relaxed it for up to 12 steps, towards 0.12 eV/Å. Atoms tagged 0 stayed where the potentials put them, and those tagged 2 moved as one body. The undoped stacks' and crystalline oxides' values were calculated beforehand in the DFT code, with the same PAW files. A threshold shift is the vacuum step of a blank, which is the same stack with a layer of HfO₂, less this stack's.", "check_against_measurements": "This method missed its check: for six elements, differences between mean shifts were 0.32 V off, where 0.25 was allowed and predicting no change gives 0.44. That supports a large change's direction, and not its size. The other quantities are unchecked. No measured shift was compared for Ce. No measured shift was compared for Po.", "limits": "There is no silicon channel, gate metal or fixed charge, and the layer was put at the interface by hand. The potentials have no explicit long-range electrostatics. PET-MAD's energies favour large dipoles more than r²SCAN's do, so it probably exaggerates differences between layers. The slab's free faces can set its gap. The melt's height is fixed by an assumed volume for each oxide, which the added thickness mostly repeats.", "note": "This is one small glass. Its step scatters from glass to glass by 0.6 to 1.2 V, depending on the layer, so only the mean of many is a prediction. A state's shares are as the DFT code divides it among the atoms, and another division would give other shares.", "zero_of_the_shifts": "The blank only adds HfO₂ to HfO₂, which should shift nothing, yet its vacuum step lies 0.26 ± 0.05 V from that of the stack with no layer, for an unknown cause. So the zero of these shifts is unsure by about that much, and those from the blank were mostly more negative than the measured ones.", "threshold_shift_of_all_cells_V": {"mean": -0.741, "standard_error": 0.06, "cells": 122, "mean_from_the_stack_with_no_layer": -0.474}, "r2SCAN": {"vacuum_step_hafnia_less_silica_eV": -1.838, "slab_gap_eV": 1.343, "highest_filled_state_shares": {"Si": 0.02, "O": 0.9, "Hf": 0.0, "Ce": 0.02, "Po": 0.06}, "lowest_empty_state_shares": {"Si": 0.0, "O": 0.05, "Hf": 0.01, "Ce": 0.94, "Po": 0.0}, "threshold_shift_V": -0.254, "largest_force_left_eV_per_angstrom": 0.145, "dopants": {"Ce": {"effective_coordination_number": 5.06, "oxygen_bond_angstrom": 2.225, "share_of_its_oxygens_on_Si": 0.45, "share_of_its_oxygens_on_Hf": 0.55}, "Po": {"effective_coordination_number": 3.59, "oxygen_bond_angstrom": 2.075, "share_of_its_oxygens_on_Si": 0.43, "share_of_its_oxygens_on_Hf": 0.36}}, "Si_O_Si_bridges": 38, "oxygens_on_one_Si": 20, "O_O_bonds": 0}, "structure_from_the_learned_potentials": {"cell_angstrom": [10.5, 10.5, 30.0], "elements": "Si O Si Si Si O O O O Si O O Si O O O O O Si O O Si O O Si Si O Si O Si O O O O Si O O Si O Si O O O Si Si O Si Si Si O Si O O O Si O O O O O O O O Si O O O O O Si O O O Hf Hf Hf Hf Hf Hf O Hf O Hf O O O O O Hf Hf O O O O Hf O O O Hf O O O O O Hf O O O O Hf Hf Hf Hf O O O O O O O O Hf O Hf O O O Hf O O O O Hf O O O O Hf O Hf O O Hf O Ce O O O O O O Po O O Po Po O O O Ce O Po Ce O O O O Ce", "tags": "111101100011101111100011001001100010010001111001001111000110010000110111121221211111212122211222211112121211212212112211112112211122112222221222111111111111111111111111", "positions_angstrom": [[2.73, 0.251, 18.369], [7.684, 2.396, 12.258], [5.606, 5.157, 17.682], [2.295, 7.327, 9.77], [8.864, 7.868, 6.576], [10.177, 2.093, 12.157], [1.655, 6.085, 10.71], [5.533, 2.681, 6.914], [7.373, 4.471, 6.274], [2.384, 2.802, 9.129], [3.352, 4.346, 15.142], [9.131, 3.819, 10.538], [5.227, 0.549, 14.7], [10.433, 10.126, 8.805], [3.103, 7.503, 16.166], [8.774, 1.286, 9.992], [9.035, 8.034, 10.715], [3.452, 1.846, 9.864], [7.922, 7.493, 9.626], [9.747, 3.645, 5.625], [7.304, 3.575, 8.718], [9.928, 2.061, 6.005], [5.23, 4.045, 20.553], [4.477, 10.067, 10.712], [4.35, 5.27, 9.034], [6.373, 3.944, 7.424], [2.34, 8.515, 10.833], [0.784, 9.171, 7.793], [3.167, 4.187, 8.915], [1.196, 2.507, 11.684], [6.914, 5.617, 18.697], [6.188, 0.344, 5.895], [8.029, 0.079, 7.74], [1.421, 7.861, 8.478], [2.025, 5.439, 12.149], [2.064, 2.247, 7.666], [4.922, 0.519, 8.248], [5.113, 4.888, 11.996], [10.311, 8.581, 6.656], [8.949, 4.845, 6.407], [3.718, 6.763, 9.113], [0.415, 7.415, 15.347], [3.636, 5.483, 12.348], [8.492, 4.538, 9.252], [4.72, 0.849, 9.808], [1.906, 10.106, 7.109], [2.13, 1.106, 6.533], [8.895, 2.355, 11.177], [5.07, 1.144, 6.748], [5.334, 5.141, 7.765], [6.11, 2.002, 12.11], [5.946, 1.632, 10.548], [5.963, 5.813, 13.027], [7.845, 5.892, 9.769], [7.746, 10.481, 6.135], [3.649, 1.097, 5.949], [9.071, 6.394, 5.902], [5.229, 4.976, 10.39], [0.17, 9.869, 16.233], [9.815, 1.931, 7.634], [0.899, 1.515, 5.534], [5.89, 1.788, 15.504], [9.45, 4.824, 7.964], [9.256, 0.728, 8.573], [8.181, 7.773, 8.061], [7.981, 8.925, 5.695], [1.537, 3.933, 12.311], [5.256, 3.334, 12.459], [8.751, 1.072, 5.418], [0.58, 5.894, 14.823], [6.611, 8.142, 10.325], [1.095, 2.774, 10.075], [1.172, 9.748, 13.716], [7.075, 9.231, 24.153], [7.294, 4.637, 20.496], [8.825, 6.646, 23.054], [5.323, 1.395, 23.052], [2.284, 9.165, 15.34], [5.323, 6.644, 23.055], [1.098, 0.188, 18.623], [0.236, 10.369, 20.517], [8.59, 9.111, 14.613], [8.023, 7.84, 19.428], [9.194, 4.241, 20.009], [1.822, 0.026, 24.523], [1.659, 9.193, 21.002], [0.078, 5.238, 22.575], [7.131, 2.633, 19.43], [0.074, 9.233, 24.154], [1.823, 6.645, 23.059], [0.071, 10.487, 22.57], [1.435, 1.507, 20.932], [2.009, 4.2, 20.199], [3.572, 10.482, 22.568], [0.074, 3.981, 24.156], [7.075, 2.508, 22.764], [1.822, 2.831, 24.579], [3.475, 8.274, 13.794], [7.231, 2.063, 16.968], [6.452, 9.155, 19.635], [9.118, 1.378, 20.929], [8.825, 8.082, 24.581], [8.809, 10.231, 12.247], [5.323, 0.023, 24.524], [7.446, 0.555, 20.012], [0.075, 7.764, 22.764], [4.208, 5.544, 18.436], [8.86, 1.463, 15.738], [8.822, 0.024, 24.529], [3.616, 5.386, 20.372], [8.825, 1.396, 23.054], [3.574, 9.231, 24.152], [10.315, 1.204, 17.166], [1.824, 8.085, 24.582], [7.535, 8.586, 17.408], [8.518, 6.354, 15.932], [7.076, 10.481, 22.568], [3.573, 7.757, 22.767], [0.259, 2.919, 18.361], [5.565, 3.508, 17.612], [3.013, 10.242, 16.88], [9.266, 8.276, 16.24], [0.074, 2.515, 22.761], [5.054, 2.389, 19.41], [3.648, 9.707, 19.232], [7.075, 7.758, 22.765], [8.821, 5.273, 24.526], [3.47, 8.545, 20.838], [8.976, 9.399, 20.146], [2.332, 6.86, 20.807], [5.324, 2.831, 24.578], [3.57, 5.23, 22.572], [0.4, 3.166, 20.387], [3.284, 1.758, 18.595], [7.072, 5.232, 22.57], [3.573, 2.508, 22.765], [5.322, 5.272, 24.528], [3.573, 3.98, 24.156], [8.826, 2.832, 24.582], [1.821, 1.397, 23.05], [5.733, 0.767, 13.112], [5.324, 8.082, 24.579], [7.074, 3.979, 24.154], [1.824, 5.274, 24.535], [4.092, 6.413, 14.729], [0.928, 5.087, 16.27], [5.548, 1.152, 20.868], [2.131, 1.333, 12.153], [5.829, 9.721, 15.478], [1.649, 6.113, 13.603], [8.186, 3.814, 16.766], [7.669, 8.513, 12.211], [5.724, 5.875, 16.244], [8.277, 6.492, 20.85], [7.944, 5.307, 14.271], [5.572, 9.257, 17.541], [9.539, 7.197, 18.183], [1.224, 2.109, 15.917], [5.985, 0.735, 18.14], [9.425, 5.04, 17.77], [8.576, 6.744, 13.037], [2.36, 3.586, 16.699], [9.813, 0.274, 13.977], [4.964, 6.927, 20.934], [3.643, 0.257, 14.483], [9.971, 4.875, 14.209], [8.594, 0.871, 18.218], [3.052, 9.891, 12.268]]}, "structure_after_r2SCAN": {"cell_angstrom": [10.5, 10.5, 30.0], "elements": "Si O Si Si Si O O O O Si O O Si O O O O O Si O O Si O O Si Si O Si O Si O O O O Si O O Si O Si O O O Si Si O Si Si Si O Si O O O Si O O O O O O O O Si O O O O O Si O O O Hf Hf Hf Hf Hf Hf O Hf O Hf O O O O O Hf Hf O O O O Hf O O O Hf O O O O O Hf O O O O Hf Hf Hf Hf O O O O O O O O Hf O Hf O O O Hf O O O O Hf O O O O Hf O Hf O O Hf O Ce O O O O O O Po O O Po Po O O O Ce O Po Ce O O O O Ce", "tags": "111101100011101111100011001001100010010001111001001111000110010000110111121221211111212122211222211112121211212212112211112112211122112222221222111111111111111111111111", "positions_angstrom": [[2.702, 0.746, 18.246], [7.683, 2.498, 12.218], [5.618, 5.595, 17.564], [2.346, 7.433, 9.752], [8.864, 7.868, 6.576], [10.183, 2.062, 12.072], [1.613, 6.302, 10.736], [5.533, 2.681, 6.914], [7.373, 4.471, 6.274], [2.384, 2.802, 9.129], [3.314, 4.75, 15.257], [9.164, 3.811, 10.494], [5.133, 0.837, 14.658], [10.433, 10.126, 8.805], [2.996, 7.863, 16.046], [8.727, 1.271, 9.98], [8.688, 8.253, 10.722], [3.347, 1.713, 9.855], [7.769, 7.49, 9.584], [9.747, 3.645, 5.625], [7.304, 3.575, 8.718], [9.928, 2.061, 6.005], [5.167, 4.523, 20.458], [4.648, 10.167, 10.827], [4.35, 5.27, 9.034], [6.373, 3.944, 7.424], [2.44, 8.718, 10.694], [0.784, 9.171, 7.793], [3.167, 4.187, 8.915], [1.14, 2.752, 11.716], [6.907, 6.028, 18.606], [6.188, 0.344, 5.895], [8.029, 0.079, 7.74], [1.421, 7.861, 8.478], [1.862, 5.618, 12.17], [2.064, 2.247, 7.666], [4.922, 0.519, 8.248], [4.993, 5.0, 12.015], [10.311, 8.581, 6.656], [8.949, 4.845, 6.407], [3.718, 6.763, 9.113], [0.326, 7.9, 15.229], [3.455, 5.402, 12.364], [8.495, 4.55, 9.243], [4.744, 0.886, 9.808], [1.906, 10.106, 7.109], [2.13, 1.106, 6.533], [8.876, 2.368, 11.134], [5.07, 1.144, 6.748], [5.334, 5.141, 7.765], [6.093, 2.169, 12.088], [5.865, 1.846, 10.517], [5.748, 6.068, 12.968], [7.902, 5.902, 9.826], [7.746, 10.481, 6.135], [3.649, 1.097, 5.949], [9.071, 6.394, 5.902], [5.18, 5.011, 10.417], [0.169, 10.316, 16.197], [9.815, 1.931, 7.634], [0.899, 1.515, 5.534], [5.839, 2.082, 15.43], [9.45, 4.824, 7.964], [9.256, 0.728, 8.573], [8.181, 7.773, 8.061], [7.981, 8.925, 5.695], [1.079, 4.238, 12.327], [5.3, 3.498, 12.542], [8.751, 1.072, 5.418], [0.405, 6.354, 14.742], [6.321, 7.996, 10.082], [1.118, 2.908, 10.09], [1.074, 10.14, 13.603], [7.063, 9.744, 24.067], [7.229, 5.104, 20.445], [8.813, 7.16, 22.968], [5.311, 1.908, 22.965], [2.19, 9.56, 15.248], [5.311, 7.157, 22.969], [1.081, 0.703, 18.55], [0.228, 10.888, 20.437], [8.38, 9.645, 14.908], [7.987, 8.362, 19.441], [9.131, 4.698, 20.019], [1.81, 0.539, 24.436], [1.639, 9.714, 20.947], [0.066, 5.751, 22.489], [7.078, 3.107, 19.36], [0.062, 9.746, 24.068], [1.811, 7.158, 22.972], [0.058, 11.0, 22.484], [1.422, 2.035, 20.847], [1.985, 4.727, 20.042], [3.56, 10.995, 22.481], [0.062, 4.494, 24.07], [7.063, 3.021, 22.678], [1.809, 3.344, 24.493], [3.343, 8.614, 13.656], [7.195, 2.476, 16.853], [6.42, 9.679, 19.648], [9.108, 1.889, 20.849], [8.813, 8.595, 24.495], [8.411, 10.376, 12.295], [5.311, 0.536, 24.438], [7.416, 1.06, 19.963], [0.063, 8.277, 22.678], [4.234, 6.049, 18.316], [8.854, 1.953, 15.655], [8.81, 0.537, 24.442], [3.604, 5.915, 20.256], [8.813, 1.909, 22.967], [3.562, 9.744, 24.066], [10.282, 1.674, 17.067], [1.812, 8.598, 24.496], [7.452, 8.964, 17.445], [8.536, 6.797, 16.027], [7.064, 10.994, 22.482], [3.561, 8.27, 22.68], [0.152, 3.426, 18.319], [5.533, 3.952, 17.507], [2.986, 10.558, 16.836], [9.261, 8.717, 16.342], [0.061, 3.028, 22.675], [5.01, 2.863, 19.309], [3.634, 10.306, 19.209], [7.063, 8.271, 22.678], [8.809, 5.786, 24.439], [3.447, 9.093, 20.783], [8.974, 9.908, 20.101], [2.329, 7.385, 20.71], [5.312, 3.344, 24.492], [3.558, 5.743, 22.486], [0.374, 3.691, 20.337], [3.25, 2.279, 18.373], [7.059, 5.745, 22.484], [3.561, 3.021, 22.678], [5.31, 5.786, 24.442], [3.56, 4.493, 24.069], [8.813, 3.345, 24.495], [1.809, 1.91, 22.964], [5.708, 0.948, 13.096], [5.312, 8.596, 24.492], [7.062, 4.492, 24.067], [1.812, 5.787, 24.448], [3.979, 6.77, 14.609], [0.704, 5.502, 16.161], [5.504, 1.664, 20.794], [2.28, 1.831, 12.271], [5.67, 10.017, 15.491], [1.577, 6.412, 13.587], [8.112, 4.272, 16.691], [7.131, 8.81, 11.945], [5.769, 6.287, 16.102], [8.246, 6.958, 20.781], [7.724, 5.847, 14.399], [5.515, 9.696, 17.543], [9.54, 7.668, 18.233], [1.286, 2.576, 15.987], [5.939, 1.188, 18.062], [9.324, 5.493, 17.775], [7.998, 7.495, 13.346], [2.234, 4.129, 16.79], [9.559, 0.494, 13.909], [4.963, 7.431, 20.835], [3.552, 0.567, 14.424], [9.718, 5.537, 14.006], [8.546, 1.33, 18.129], [2.902, 10.22, 12.153]]}, "run_times": ["melt and quench of 2 cells with the learned potential PET-MAD, 64 runs (168 atoms): 2,161 to 6,933 s each on 4 vCPUs (AMD EPYC, Intel Xeon).", "r²SCAN relaxation, 127 runs (168 atoms): 713 to 6,654 s each on 16 vCPUs (AMD EPYC, Intel Xeon).", "HSE06 single point, 4 runs (168 atoms): 959 to 1,657 s each on 16 vCPUs (AMD EPYC, Intel Xeon).", "r²SCAN relaxation, with no result as it passed its time limit: 21,604 s on 16 vCPUs (Intel Xeon)."]}